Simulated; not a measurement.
{"formula": "CeMn4Al8", "space_group": "I4/mmm", "property": "magnetocrystalline anisotropy and orbital moments", "method": {"name": "r²SCAN with spin–orbit coupling, by second variation with a local stand-in for r²SCAN's exchange–correlation kernel in the spins' response", "program": "dft", "known_error": "Our tests hardly cover such a crystal, and so don't give its error."}, "notes": ["None of the figures below is given as a value, since its Ce has a 4f moment, which semilocal functionals spread into a band, so that in our tests on CeRh₃B₂ and CePd₂Al₃, of three such metals, PBE's easy direction was wrong.", "The finest k-mesh has 864 points, with 221 empty bands and a smearing of 0.1 eV.", "The remaining notes are on the crystal's structure and ground state.", "r²SCAN leaves the 4f electron of trivalent Ce at the Fermi level, which can make an insulator a metal. A partly filled 4f shell has several states in r²SCAN, and a calculation can end in one that is up to 0.1 eV per atom above the lowest.", "r²SCAN can give a metal moments that are too large, or that the real one lacks, and can choose the wrong order."], "values": {"anisotropy_constant_MJ_per_m3": null}, "structure": {"cell": {"a": 8.974, "c": 5.103}, "sites": [["Ce", "2a", 0, 0, 0], ["Mn", "8f", 0.25, 0.25, 0.25], ["Al", "8i", 0.3446, 0, 0], ["Al", "8j", 0.2768, 0.5, 0]], "relaxed_in": "r²SCAN", "starting_structure": "a calculated one from the Materials Project"}, "ground_state": {"method": "r²SCAN", "program": "dft", "energy_above_hull_meV_per_atom": 1, "magnetic_order": "antiferromagnetic"}, "notes_on_the_results": {"notes": ["Spin–orbit coupling is added to the collinear state by second variation. In r²SCAN the spin moments within atomic spheres are Ce ±0.60, Mn ±2.88 μB. The magnetic atoms are taken to be those of Ce and Mn.", "The easy axis comes out as c. Spins at right angles to it, along a, cost 0.302 meV per magnetic atom more, so K = 1.18 MJ/m³, to within about 0.05 from the k-points and their smearing.", "Orbital moments within atomic spheres, in second variation, with the spins along c and then along a, and positive where parallel to the atom's spin: Ce −0.130 and −0.267; Mn 0.012 and 0.007 μB.", "In the calculated order, Mn spins are opposed in all of the Mn–Mn pairs at 2.55 Å. In the calculated order, Ce spins are parallel out to 5.10 Å, and opposed in all of the Ce–Ce pairs at 6.84 Å and in none at 8.97 Å. The real crystal's pattern can be another."]}, "run_times": {"this_property": ["r²SCAN single point with force-theorem magnetic anisotropy, 2 runs (26 atoms, 108 k-points, spin-polarised): 2.9 min and 14 min (864-point k-mesh for the non-self-consistent bands) on 16 vCPUs (AMD EPYC).", "pymatgen, Ewald sums of magnetic dipoles: 2 s on 4 vCPUs (Intel Xeon).", "Together these used 4.6 vCPU-hours."]}}